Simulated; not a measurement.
{"formula": "C6H6Cl2FeN2S2", "space_group": "C2/c", "property": "phonon spectrum", "method": {"name": "harmonic phonons by finite displacements in r²SCAN+rVV10", "program": "Our DFT code for the forces and phonopy 4.13 for the interpolation, with our own scripts for the force constants and sums", "known_error": "In our tests of r²SCAN, 11 of 136 crystals with a measured structure had an imaginary mode, and in 7 crystals whose lowest mode was at 20i to 73i cm⁻¹, VASP's lay within 9 cm⁻¹ of it."}, "notes": ["The force constants are from frozen waves at 12 distinct wavevectors, on a superlattice that is at least 14 Å across.", "Its magnetic state has less symmetry than its space group, as has any distortion that comes with it, which can split modes, and where it makes two kinds of one named point, the softer is listed.", "The LO–TO splitting is from Born charges and ε∞ found by perturbation theory in our DFT code with PBEsol+U, on the crystal as relaxed in PBEsol+U, with a U of 3.5 eV on Fe, so the longitudinal modes and the highest frequency are less sure than the rest.", "The zone's boundary is listed only where a wave doubles the cell.", "The dispersion's lines are in the reciprocal axes of the conventional cell, and run from Γ up to the wave that doubles the primitive cell. A point with * is interpolated, which is least sure for the lowest branches, and can make a real mode imaginary. At ζ = 0 the longitudinal modes have their shift for that direction. The moments make some equivalent directions unlike. Each line is only one of those, and its indices don't say which. Only the lowest and the highest modes are listed, and … stands for the rest.", "A negative frequency is an imaginary one.", "Wavevectors q are in the reciprocal axes of the conventional cell.", "The remaining notes are on the crystal's structure and ground state.", "Without a U, the gap in r²SCAN+rVV10 of a compound with moments on an open d shell can be several times too narrow.", "r²SCAN+rVV10 can choose the wrong magnetic order, or give one to a crystal that really has none."], "caution": "Some of these results are doubtful; see the notes after them.", "values": {"has_imaginary_modes": true, "most_imaginary_frequency_cm-1": -154, "most_imaginary_at": "Γ", "highest_frequency_cm-1": 3240, "optical_frequencies_at_gamma_cm-1": [-154, -150, 36, 46, 49, 55, 60, 64, 68, 68, 83, 85, 95, 96, 119, 133, 136, 138, 140, 141, 141, 151, 160, 160, 163, 174, 180, 181, 184, 186, 191, 197, 207, 217, 218, 233, 237, 237, 243, 470, 475, 479, 484, 626, 628, 630, 631, 638, 638, 641, 642, 740, 749, 754, 772, 793, 793, 794, 795, 796, 808, 840, 846, 895, 895, 896, 896, 898, 898, 917, 920, 920, 921, 924, 924, 1075, 1075, 1077, 1079, 1128, 1132, 1143, 1144, 1240, 1240, 1242, 1245, 1343, 1343, 1344, 1344, 1401, 1401, 1404, 1404, 1512, 1512, 1515, 1516, 3210, 3210, 3210, 3211, 3235, 3236, 3236, 3237, 3238, 3240, 3240, 3240], "frequencies_at_zone_boundary_cm-1": {"q = (1, 0, 0)": [-153, -151, 24, 29, 33, 41, 42, 52, 52, 56, 58, 64, 66, 66, 90, 93, 106, 113, 128, 134, 140, 146, 152, 154, 155, 159, 161, 163, 174, 175, 181, 187, 188, 188, 196, 200, 216, 220, 233, 237, 239, 243, 472, 476, 478, 482, 624, 625, 632, 634, 636, 637, 642, 644, 740, 748, 756, 774, 792, 793, 795, 795, 796, 811, 838, 846, 891, 895, 895, 897, 898, 900, 916, 919, 920, 924, 925, 925, 1076, 1077, 1077, 1078, 1131, 1138, 1141, 1143, 1238, 1242, 1243, 1245, 1343, 1343, 1344, 1344, 1401, 1402, 1403, 1403, 1512, 1512, 1515, 1516, 3210, 3210, 3211, 3211, 3235, 3235, 3236, 3237, 3239, 3240, 3240, 3240], "q = (1, 0, 1/2)": [-152, -152, 27, 27, 39, 39, 43, 43, 48, 48, 63, 63, 74, 75, 93, 93, 102, 102, 136, 136, 141, 141, 150, 150, 158, 158, 163, 163, 174, 174, 184, 184, 189, 189, 198, 198, 218, 218, 237, 237, 240, 240, 474, 474, 481, 481, 624, 624, 633, 633, 636, 636, 643, 643, 743, 743, 765, 765, 794, 794, 795, 795, 803, 803, 842, 842, 892, 893, 896, 896, 900, 900, 917, 917, 923, 923, 924, 924, 1077, 1077, 1077, 1077, 1134, 1134, 1143, 1144, 1240, 1240, 1244, 1244, 1343, 1343, 1344, 1344, 1402, 1402, 1403, 1403, 1512, 1512, 1516, 1516, 3210, 3210, 3211, 3211, 3235, 3235, 3236, 3237, 3239, 3239, 3240, 3240], "q = (0, 0, 1/2)": [-150, -150, 20, 20, 32, 32, 40, 40, 54, 54, 62, 62, 83, 83, 88, 88, 104, 104, 137, 137, 141, 141, 145, 145, 154, 154, 160, 160, 177, 177, 182, 182, 189, 189, 203, 203, 217, 217, 238, 238, 244, 244, 472, 472, 482, 482, 627, 627, 630, 630, 638, 638, 641, 641, 743, 743, 764, 764, 794, 794, 795, 795, 802, 802, 844, 844, 895, 895, 896, 896, 899, 900, 918, 918, 921, 921, 924, 924, 1075, 1075, 1079, 1079, 1130, 1130, 1144, 1144, 1240, 1240, 1244, 1244, 1343, 1343, 1344, 1344, 1401, 1401, 1404, 1404, 1512, 1512, 1516, 1516, 3210, 3210, 3210, 3211, 3235, 3235, 3237, 3237, 3239, 3239, 3240, 3240], "q = (1/2, 1/2, 0)": [70, 70, 79, 82, 85, 87, 92, 94, 105, 113, 114, 114, 120, 120, 126, 128, 132, 138, 139, 142, 144, 148, 153, 156, 157, 160, 176, 177, 178, 185, 192, 198, 206, 207, 217, 218, 222, 225, 232, 234, 237, 237, 483, 486, 487, 490, 631, 632, 636, 636, 637, 638, 638, 639, 761, 762, 772, 774, 792, 792, 793, 794, 812, 816, 844, 846, 886, 886, 887, 887, 910, 910, 912, 913, 924, 925, 926, 926, 1075, 1075, 1076, 1076, 1132, 1133, 1134, 1134, 1239, 1241, 1241, 1242, 1341, 1342, 1342, 1343, 1397, 1397, 1398, 1399, 1512, 1512, 1512, 1512, 3210, 3210, 3210, 3210, 3236, 3236, 3236, 3236, 3239, 3239, 3240, 3240], "q = (1/2, 1/2, 1/2)": [70, 73, 74, 83, 85, 88, 89, 97, 107, 112, 113, 116, 118, 122, 124, 127, 134, 137, 139, 142, 144, 146, 154, 156, 156, 161, 175, 178, 179, 182, 195, 197, 207, 207, 217, 218, 222, 224, 233, 233, 236, 237, 484, 485, 488, 490, 631, 631, 636, 637, 637, 638, 638, 639, 761, 762, 773, 774, 792, 792, 794, 794, 813, 814, 844, 845, 886, 887, 887, 888, 910, 911, 911, 912, 924, 925, 925, 926, 1075, 1075, 1076, 1076, 1133, 1133, 1134, 1134, 1240, 1240, 1242, 1242, 1341, 1342, 1342, 1343, 1397, 1397, 1399, 1399, 1512, 1512, 1512, 1512, 3210, 3210, 3210, 3210, 3236, 3236, 3236, 3236, 3239, 3239, 3239, 3240]}, "dispersion_cm-1": {"(ζ, 0, 0)": {"ζ = 0": [-154, -150, 0, 0, 0, 36, 46, 49, 55, 60, 64, 68, 68, 83, 85, 96, 96, "…", 3236, 3237, 3239, 3240, 3240, 3240], "ζ = 1/2*": [-152, -151, 14, 24, 34, 37, 40, 49, 50, 57, 59, 64, 72, 75, 85, "…", 3237, 3239, 3239, 3240, 3240], "ζ = 1": [-153, -151, 24, 29, 33, 41, 42, 52, 52, 56, 58, 64, 66, 66, 90, "…", 3237, 3239, 3240, 3240, 3240]}, "(0, ζ, 0)": {"ζ = 0": [-154, -150, 0, 0, 0, 36, 46, 49, 56, 60, 64, 68, 68, 83, 85, 95, 96, "…", 3236, 3237, 3238, 3240, 3240, 3240], "ζ = 1/2*": [66, 76, 78, 81, 85, 87, 90, 96, 106, 112, 114, 117, 118, 122, 122, "…", 3236, 3239, 3239, 3239, 3240], "ζ = 1": [-153, -151, 23, 29, 32, 41, 42, 52, 52, 56, 58, 64, 66, 66, 90, "…", 3237, 3239, 3240, 3240, 3240]}, "(0, 0, ζ)": {"ζ = 0": [-154, -150, 0, 0, 0, 36, 46, 49, 55, 60, 64, 68, 68, 83, 85, 96, 97, "…", 3236, 3237, 3238, 3240, 3240, 3240], "ζ = 1/4*": [-153, -150, 11, 16, 19, 31, 44, 50, 55, 56, 60, 64, 78, 83, 85, "…", 3236, 3237, 3239, 3239, 3240, 3240], "ζ = 1/2": [-150, -150, 20, 20, 32, 32, 40, 40, 54, 54, 62, 62, 83, 83, 88, 88, 104, 105, "…", 3237, 3239, 3239, 3240, 3240]}}, "density_of_states": {"bin_width_cm-1": 200, "percent_of_modes": [28, 8, 4, 14, 14, 7, 9, 5, 0, 0, 0, 0, 0, 0, 0, 0, 11], "percent_imaginary": 0.8}, "mean_frequency_cm-1": null, "zero_point_energy_meV_per_atom": null, "vibrational_entropy_J_per_K_mol_atoms": null, "isochoric_heat_capacity_J_per_K_mol_atoms": null}, "structure": {"cell": {"a": 17.632, "b": 3.615, "c": 14.731, "beta": 95.48}, "sites": [["Fe", "4e", 0, 0.0394, 0.25], ["C", "8f", 0.0854, 0.1281, 0.0789], ["C", "8f", 0.1652, 0.0657, 0.6942], ["C", "8f", 0.2143, 0.0572, 0.6283], ["N", "8f", 0.092, 0.0394, 0.1659], ["H", "8f", 0.0331, 0.2259, 0.0428], ["H", "8f", 0.1788, 0.1486, 0.7643], ["H", "8f", 0.2257, 0.376, 0.3662], ["S", "8f", 0.1674, 0.0855, 0.0275], ["Cl", "8f", 0.064, 0.4632, 0.8468]], "relaxed_in": "r²SCAN+rVV10", "starting_structure": "a measured one from the Crystallography Open Database"}, "ground_state": {"method": "r²SCAN+rVV10", "program": "our DFT code", "energy_above_hull_meV_per_atom": 281, "magnetic_order": "antiferromagnetic"}, "notes_on_the_results": {"notes": ["There are imaginary modes at 5 of the 12 wavevectors that were calculated. The lowest calculated mode is 154i cm⁻¹ at Γ. It has 95% of its kinetic energy on Cl, and moves the atoms mostly along b. Cl moves furthest. So the crystal would distort at 0 K, unless zero-point motion prevents it. Heat can make such a structure stable, which harmonic phonons can't show.", "The optical frequencies at Γ are without the shift of the longitudinal modes, which takes none above the highest.", "The sums over the modes don't count as values, since they need every mode to be real. With every imaginary mode, which is 0.8% of all, taken as a real one of the same size, the sums over the zone give a mean frequency of 904 cm⁻¹, a zero-point energy of 168.0 meV per atom, and at 298 K an entropy of 15.1 and a heat capacity of 12.2 J/(K·mol of atoms). The lowest gap in the spectrum runs from 251 to 470 cm⁻¹.", "The forces are those of its calculated antiferromagnetic order at 0 K.", "The remaining notes are on the crystal's structure and ground state.", "Its volume ends 5% smaller than in the measured structure from which it began. The calculation leaves out thermal and zero-point expansion."]}, "run_times": {"this_property": ["Our DFT code, r²SCAN+rVV10 single point, 759 runs (spin-polarised): from 87 s (76 atoms, 32 k-points) to 26 min (152 atoms, 16 k-points) on 16 vCPUs, summing to 105 h.", "Our DFT code, PBEsol+U single point, 2 runs (76 atoms, 12 k-points, spin-polarised): 13 to 61 s each on 16 vCPUs (AMD EPYC).", "Our DFT code, PBEsol+U search for the lowest filling of the orbitals (76 atoms, 4 k-points, spin-polarised, light settings): 5.9 min on 16 vCPUs (AMD EPYC).", "Our DFT code, PBEsol+U relaxation, 2 runs (76 atoms, spin-polarised): 63 s (50 k-points, 2 steps) and 78 s (12 k-points, 11 steps) on 16 vCPUs (AMD EPYC).", "Our DFT code, PBEsol+U single point with band energies, 3 runs (76 atoms, 50 k-points, spin-polarised): from 51 s (bands at 23 k-points) to 80 s (bands at 61 k-points) on 16 vCPUs (AMD EPYC), summing to 3.1 min.", "Our DFT code, PBEsol+U DFPT permittivity and Born charges with their ground state (76 atoms, 18 k-points, 32-point k-mesh for the field's response in a reduced basis, spin-polarised): 14 min on 32 vCPUs (AMD EPYC).", "phonopy, phonon spectrum and thermal properties from given force constants (38 atoms): 27 s on 4 vCPUs (AMD EPYC).", "phonopy, phonon density of states from given force constants (38 atoms): 10 s on 4 vCPUs (AMD EPYC).", "phonopy, phonon dispersion from given force constants (38 atoms): 2 s on 4 vCPUs (AMD EPYC).", "Together these used 1686 vCPU-hours."]}}